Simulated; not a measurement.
{"formula": "WTeSe", "space_group": "P-6m2", "property": "infrared spectrum", "method": {"name": "r²SCAN+rVV10, from the harmonic vibrations at Γ and the Born charges, with the response to a field in r²SCAN", "program": "dft", "known_error": "In our tests of r²SCAN on 200 measured infrared and Raman lines of 41 crystals, half of the frequencies were within 1.6% and nine in ten within 7%, soft ones worst, but no intensity was compared with a measurement."}, "notes": ["By symmetry, the optical modes are 2A1′ + 2E″, seen in Raman spectra alone; 3A2″, seen in infrared spectra alone; and 3E′, seen in both Raman and infrared spectra.", "Only a few kinds of bond are examined in naming a mode's motion, so it may also stretch others.", "The lines are at their harmonic, transverse frequencies. Stability away from Γ wasn't calculated. Intensities are areas, averaged over directions and for a mole of the formula as it's written. A relative one has the largest as 100, and is null where symmetry forbids the line. Brackets give the direction of the field that is absorbed. Only the main shares of the kinetic energy are given.", "The remaining notes are on the crystal's structure and ground state.", "The ground state's two gaps alone don't show whether spin–orbit coupling has inverted the bands.", "Without spin–orbit coupling, a narrow gap in r²SCAN+rVV10 of a compound of Sb, Te, Hg or Tl can be too wide as well as too narrow.", "With spin–orbit coupling a gap in r²SCAN+rVV10 is usually too narrow, unless the bands are inverted, so it needn't be nearer the real one than the gap without."], "caution": "Some of these results are doubtful; see the notes after them.", "structure": {"cell": {"a": 3.412, "c": 13.705}, "sites": [["W", "1a", 0, 0, 0], ["W", "1d", "1/3", "2/3", 0.5], ["Te", "2g", 0, 0, 0.365], ["Se", "2h", "1/3", "2/3", 0.1188]], "relaxed_in": "r²SCAN+rVV10", "starting_structure": "a calculated one from the Alexandria database"}, "values": {"infrared_active_lines": 6, "strongest_line_cm-1": 202, "its_intensity_km_per_mol": 63.4, "total_intensity_km_per_mol": 82.3, "highest_polar_longitudinal_frequency_cm-1": 297, "lines": [{"frequency_cm-1": 22, "symmetry": "E′ (⊥ c)", "relative_intensity": 0, "raman_active": true, "kinetic_energy": "W 49%, Se 26%, Te 25%"}, {"frequency_cm-1": 35, "symmetry": "A2″ (∥ c)", "relative_intensity": 0, "raman_active": false, "kinetic_energy": "W 49%, Se 26%, Te 25%"}, {"frequency_cm-1": 125, "symmetry": "E″", "relative_intensity": null, "raman_active": true, "kinetic_energy": "Te 100%"}, {"frequency_cm-1": 169, "symmetry": "E″", "relative_intensity": null, "raman_active": true, "kinetic_energy": "Se 100%", "motion": "stretches W–Se"}, {"frequency_cm-1": 183, "symmetry": "A1′", "relative_intensity": null, "raman_active": true, "kinetic_energy": "Te 100%", "motion": "stretches W–Te"}, {"frequency_cm-1": 202, "symmetry": "E′ (⊥ c)", "relative_intensity": 100, "raman_active": true, "kinetic_energy": "W 58%, Te 42%", "motion": "stretches W–Te"}, {"frequency_cm-1": 237, "symmetry": "E′ (⊥ c)", "relative_intensity": 17, "raman_active": true, "kinetic_energy": "Se 54%, W 46%", "motion": "stretches W–Se"}, {"frequency_cm-1": 249, "symmetry": "A1′", "relative_intensity": null, "raman_active": true, "kinetic_energy": "Se 100%", "motion": "stretches W–Se"}, {"frequency_cm-1": 251, "symmetry": "A2″ (∥ c)", "relative_intensity": 6, "raman_active": false, "kinetic_energy": "W 58%, Te 42%", "motion": "stretches W–Te"}, {"frequency_cm-1": 297, "symmetry": "A2″ (∥ c)", "relative_intensity": 6, "raman_active": false, "kinetic_energy": "Se 54%, W 46%", "motion": "stretches W–Se"}]}, "ground_state": {"method": "r²SCAN+rVV10", "program": "dft", "energy_above_hull_meV_per_atom": 49, "magnetic_order": "none"}, "notes_on_the_results": {"notes": ["The Born charges, as means over directions and each element's atoms, are −1.49 for W, 1.02 for Te and 0.47 for Se. A line's dipole needn't follow from the mean Born charges, since their principal values run from −2.64 to −0.83 for W and from 0.43 to 1.32 for Te.", "Spin–orbit coupling may invert the bands, and these values, which leave it out, could then be far off.", "The remaining notes are on the crystal's structure and ground state.", "Another structure of this formula, one from Alexandria in space group C2/m, lies 34 meV per atom below the crystal."]}, "run_times": {"this_property": ["r²SCAN+rVV10 finite-difference Γ-point phonons with their ground state (6 atoms, 363 k-points): 2.2 min on 16 vCPUs (Intel Xeon).", "r²SCAN DFPT permittivity and Born charges with their ground state (6 atoms, 363 k-points, 900-point k-mesh for the density and further k-points of its own for the field's response): 54 s on 16 vCPUs (Intel Xeon).", "Together these used 50 vCPU-minutes."]}}